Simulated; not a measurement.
{"formula": "Sc2MoMn", "space_group": "P4mm", "property": "relaxed structure and formation energy", "method": {"name": "r²SCAN", "program": "dft", "known_error": "On magnetic metals in our tests, it missed measured formation enthalpies by 0.08 eV per atom and volumes by 2% on average. Its competing phases and elements may have used any of our builds. Put on one zero, their energies agreed within 0.13 meV per atom in nine of ten, but about one magnetic run in fifty ended in another state."}, "notes": ["A learned potential took the relaxation's first steps, and DFT finished it. No distortion of lower symmetry was looked for, except any that an order of spins or orbitals brings, so the crystal may be unstable against one.", "The hull is built from a list of measured and predicted phases of these elements, in the same method. Most of those were relaxed by a learned potential and then loosely by DFT, which in a few left the potential's cell as it was.", "In our tests the cohesive energies of 22 transition metals missed by 0.4 eV per atom on average, and a compound carries its elements' errors in proportion.", "The states at the Fermi level are averaged over about 0.1 eV.", "A label such as Sc1 counts that element's sites, in the structure's order.", "The formation energy is relative to hcp Sc (ferromagnetic in r²SCAN, unlike the real metal; the moments lower that metal by about 40 meV per Sc atom), bcc Mo and antiferromagnetic δ-Mn (lower in r²SCAN than its usual form).", "Our list of phases has no other structure of this formula, so none was compared.", "r²SCAN can give a metal moments that are too large, or that the real one lacks, and can choose the wrong order."], "structure": {"cell": {"a": 3.152, "c": 7.799}, "sites": [["Sc", "1a", 0, 0, 0], ["Sc", "1b", 0.5, 0.5, 0.3536], ["Mo", "1a", 0, 0, 0.5907], ["Mn", "1b", 0.5, 0.5, 0.7557]], "relaxed_in": "r²SCAN", "before_relaxation": {"source": "a calculated one from the Alexandria database", "space_group": "P4mm", "cell": {"a": 3.064, "c": 7.705}, "sites": [["Sc", "1a", 0, 0, 0], ["Sc", "1b", 0.5, 0.5, 0.3545], ["Mo", "1a", 0, 0, 0.605], ["Mn", "1b", 0.5, 0.5, 0.7764]]}}, "values": {"formation_energy_eV_per_atom": 0.111, "energy_above_hull_meV_per_atom": 162, "cohesive_energy_eV_per_atom": 4.12, "band_gap_eV": 0.0, "states_at_fermi_level_per_eV_per_atom": 0.97, "unenhanced_sommerfeld_coefficient_mJ_per_K2_per_mol_of_atoms": 2.28, "density_g_per_cm3": 5.16, "volume_Å3_per_atom": 19.37, "magnetic_order": "ferrimagnetic", "kind_of_order_is_decided_in_this_method": true, "net_moment_μB_per_formula_unit": 1.72, "dimensions_of_bonding": 3, "is_polar": true, "nearest_neighbours_Å": {"Mo–Mn": 2.57, "Sc–Mo": 2.9, "Sc–Mn": 2.93}, "neighbours": {"Sc1": "4 Mn at 2.93 Å, 8 Sc (4 at 3.15 and 4 at 3.55 Å) and 1 Mo at 3.19 Å", "Sc2": "4 Mo at 2.90 Å, 1 Mn at 3.14 Å and 8 Sc (4 at 3.15 and 4 at 3.55 Å)", "Mo": "4 Mn at 2.57 Å, 5 Sc (4 at 2.90 and 1 at 3.19 Å) and 4 Mo at 3.15 Å", "Mn": "4 Mo at 2.57 Å, 5 Sc (4 at 2.93 and 1 at 3.14 Å) and 4 Mn at 3.15 Å"}, "lowest_mixture_of_other_formulas": [{"formula": "ScMn2", "space_group": "Fd-3m", "share_of_atoms": 0.375, "formation_energy_eV_per_atom": -0.138, "structure_is_by_analogy": true}, {"formula": "Sc", "share_of_atoms": 0.375}, {"formula": "Mo", "share_of_atoms": 0.25}], "energy_above_that_mixture_meV_per_atom": 162}, "run_times": {"relaxation_and_ground_state": ["The learned potential PET-OMat, first guess at the structure, which DFT may not use (4 atoms): 12 s on 4 vCPUs (AMD EPYC).", "r²SCAN single point, 2 runs (4 atoms, spin-polarised): 11 s (128 k-points) and 12 s (384 k-points, light settings) on 4 vCPUs (AMD EPYC).", "r²SCAN relaxation, 2 runs (4 atoms): 19 s (576 k-points, spin-polarised, 7 steps) and 20 s (486 k-points, 8 steps) on 4 vCPUs (AMD EPYC).", "r²SCAN relaxation, 5 runs (spin-polarised): from 15 s (8 atoms, 288 k-points, 6 steps) to 38 s (16 atoms, 144 k-points, 5 steps) on 16 vCPUs (AMD EPYC), summing to 2.0 min.", "r²SCAN single point, 11 runs: from 4 s (4 atoms, 384 k-points, light settings) to 34 s (16 atoms, 128 k-points, spin-polarised, light settings) on 4 vCPUs, summing to 2.4 min.", "r²SCAN single point, 3 runs (spin-polarised): from 23 s (16 atoms, 96 k-points, light settings) to 1.7 min (16 atoms, 900 k-points) on 16 vCPUs, summing to 2.5 min.", "r²SCAN single point with band energies (4 atoms, 3,600 k-points, bands at 270 k-points, spin-polarised): 16 s on 16 vCPUs (AMD EPYC).", "Together these used 90 vCPU-minutes."]}}